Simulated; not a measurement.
{"formula": "DyAgPb", "space_group": "P6_3mc", "property": "surface energy and work function", "of": {"face": "(0 0 0 1)", "terminations": ["Ag, with Pb at 0.75 Å beneath it as cut", "Dy, with Pb at 1.65 Å beneath it as cut"]}, "method": {"name": "r²SCAN on a slab", "program": "our DFT code", "known_error": "In our r²SCAN tests, work functions were 0.2 eV too low on average and up to 0.7 (37 faces of 16 crystals), and five elements' mean surface energies within 21% of measurement; compounds' are untested."}, "notes": ["The surface stress is rough: in our test on one face of a metal, it went from 0.8 to 1.9 N/m with the mesh and the thickness.", "The cut breaks 15.3 Dy–Ag (3.07 Å), 15.3 Dy–Pb (3.46 Å), 5.1 Ag–Pb (3.00 Å) and 5.1 Dy–Dy (3.75 Å) bonds per nm², for the two new faces together.", "The slab's two sides differ, so its energy and stress are their means, and any pair of numbers is in the order of the terminations.", "The slab is bare and stoichiometric. A learned potential (PET-OMat) chose its cut and starting positions, from which r²SCAN relaxed it, with its middle held. A reconstruction may have been missed, and no other thickness was tried.", "The values leave out spin–orbit coupling.", "The remaining notes are on the crystal's structure and ground state.", "Dy is calculated as trivalent, with its 4f electrons held in the core, so their moment and levels are left out. Its PAW file is pslibrary's, regenerated with an added f projector that was set by agreement with VASP.", "The ground state's values with spin–orbit coupling are our DFT code's without it, plus the changes that VASP finds in r²SCAN, since our DFT code can't add it with our PAW files that hold 4f electrons in the core."], "caution": "The crystal's structure or ground state is in some doubt; see the notes after the results.", "structure": {"cell": {"a": 4.764, "c": 7.505}, "sites": [["Dy", "2a", 0, 0, 0], ["Ag", "2b", "1/3", "2/3", 0.1803], ["Pb", "2b", "1/3", "2/3", 0.7806]], "relaxed_in": "r²SCAN", "starting_structure": "a calculated one from the Materials Project", "slab": {"atoms": 12, "thickness_A": 15.0, "surface_cell": {"a": 4.76, "b": 4.76, "gamma": 120.0}}}, "values": {"mean_surface_energy_J_per_m2": 1.27, "work_function_eV": [4.73, 3.1], "mean_tensile_surface_stress_averaged_over_directions_N_per_m": -0.2, "outer_atoms_move_out_from_slab_middle_A": [{"Ag": -0.6}, {"Dy": -0.27}]}, "ground_state": {"method": "r²SCAN", "program": "our DFT code", "energy_above_hull_meV_per_atom": 0, "magnetic_order_without_4f_moments": "none"}, "notes_on_the_results": {"notes": ["Another cut of this face gives 1.2 J/m², as the mean of its two sides.", "The remaining notes are on the crystal's structure and ground state.", "Learned potentials relaxed some other structures of this formula and put them higher, and DFT didn't calculate them, so one may still be lower."]}, "run_times": {"this_property": ["The learned potential PET-OMat, first guess at the structure, which DFT may not use (6 atoms): 7 s on 4 vCPUs (AMD EPYC).", "The learned potential PET-OMat, screening and relaxations of candidate slabs, 3 runs (at most 112 atoms): from 22 s (1 face) to 2.3 min (12 faces) on 16 vCPUs (AMD EPYC), summing to 3.1 min.", "Our DFT code, r²SCAN relaxation in a fixed cell, 6 runs (cell with vacuum): from 24 s (12 atoms, 64 k-points, 6 steps) to 8.1 min (60 atoms, 16 k-points, 6 steps) on 16 vCPUs, summing to 12 min.", "Our DFT code, r²SCAN single point, 7 runs: from 62 s (12 atoms, 756 k-points) to 6.9 min (60 atoms, 30 k-points, cell with vacuum) on 16 vCPUs (Intel Xeon), summing to 19 min.", "Our DFT code, r²SCAN single point, 4 runs: from 41 s (6 atoms, 1,296 k-points) to 3.1 min (6 atoms, 1,536 k-points) on 4 vCPUs (Intel Xeon), summing to 9.3 min.", "Together these used 9.8 vCPU-hours.", "These runs were for 6 cuts of its faces together."]}}